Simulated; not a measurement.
{"fragment": "H", "formula": "H", "covered_by": "H*, 16 in the cell, or 10.2 a nm²", "face": "IrSi(011)", "about": "Part of a network of reactions for the thermal atomic layer deposition of IrSi on itself. The slab was cut from the crystal at rev-vdW-DF2's lattice (a = 5.556, b = 3.295, c = 6.265 Å), and is 7.4 Å thick, with its lowest 50% of atoms held and Si outermost. In rev-vdW-DF2 it had the lowest surface energy, by only 1 to 3%, of 38 endings of 9 low-index faces that aren't polar, each in its smallest cell, at chemical potentials midway between those of the film's equilibria with its two neighbouring solids. In rev-vdW-DF2's tests of this slab with Cl, CO and an adatom, a finer k-mesh than the energies' moved an energy of adsorption by up to 0.03 eV (1.6%), and more held layers by 0.07 eV (4.1%), where the percentages are of those energies' mean size.", "method": "Plane-wave PAW DFT in our DFT code. rev-vdW-DF2 made the structures and vibrations, from starts that learned potentials proposed, and r²SCAN+rVV10, optB88-vdW and RPBE are single points on those structures. optB88-vdW is close kin to rev-vdW-DF2, so their agreement shows little. RPBE has no dispersion, so it binds large fragments too weakly, to the slab and to each other. A star marks what is adsorbed. Energies are electronic, with no zero-point energy unless they say so. PET-MAD ran with D3 dispersion. The slab is Ir48Si48, with its lowest 48 atoms held, in a cell of 1.57 nm² by 22.5 Å, with a dipole correction. Its k-mesh is 2×2 shifted for structures and 2×2 shifted for energies, which are extrapolated from a Gaussian smearing of 0.2 eV. Each energy had a search for lower electronic states. rev-vdW-DF2's also tested for a magnet, and the other methods have spin only where it found one. In a bond or a structure the slab's atoms are marked (s) and the layer's (l), and z is from the slab's highest atom under the layer alone. Atoms count as bonded within 1.22 times the sum of their covalent radii plus 0.1 Å, and hollows of different stacking aren't told apart. Wavenumbers are with the slab held still, so by the reduced mass the stretch of a bond to one of its atoms is too low, by up to about half where that atom is much the lighter. The layer is held still too, so the stretch of a heavy atom's bond to one of its light atoms can be several times too low. The layer's copies are spectators, and whatever the equation names is added to them. Every structure has that same count, which stay whole on the slab but are arranged anew, and its energy is taken against the layer alone, as its own search arranged it, which needn't be the lowest way. What is added can squeeze the spectators into the rest of a small cell, which can cost more than on a wide face at this coverage. Only a metal atom that is added, bare or in a complex, may bond to spectators, and not if one of its ligands is their like. Any other bond to one counts as another species, and so as another step. Whether such a layer would form, or last at a process's temperature, isn't tested here.", "the_layer_alone_in_rev-vdW-DF2": {"copies_by_their_bonds": {"H to 1 Si": 8, "H to 1 Ir": 8}}, "known_errors": ["Against 9 binding energies of H, O and small molecules on Ru, Rh and Ir, derived from measurements, the mean absolute error was 0.33 eV (29% of the mean size) in rev-vdW-DF2, 0.49 (43%) in r²SCAN+rVV10, 0.33 (29%) in optB88-vdW and 0.29 (25%) in RPBE. In rev-vdW-DF2, all of them were too strong. RPBE's error is mostly that of NH₃ and two alkanes, which it binds too weakly or not at all. In rev-vdW-DF2, 7 differences between them of over 0.2 eV (0.61 on average) were 25% off, and 100% had the right sign. So rev-vdW-DF2 missed our pass mark (0.2 eV and 25%, with differences under 50% off and 85% right in sign). Trends between faces are barely tested. No measured case had a halogen, a precursor or a large ligand, or was on Mo or a compound.", "That check is of clean faces. Among spectators only two values were checked, water's binding among O on Ru and CO's barrier to burning among O on Rh (with 0.44 of a layer, against the measured 0.5), and the mean absolute error was 0.18 eV (20% of the mean size) in rev-vdW-DF2, 0.33 (37%) in r²SCAN+rVV10, 0.18 (21%) in optB88-vdW and 0.27 (30%) in RPBE. These are too few for a pass.", "A lower arrangement may exist. A fragment that is no step's reactant has seldom had such a start.", "Of 161 random states and tops on covered faces, a search twice as long from another seed found one lower by over 0.1 eV for 29 (18%), by 1.12 eV at most, and only a higher one for 25. It found one for 1 of the 2 that had none.", "In 14 random cases with no spin in the narrower cells, VASP's r²SCAN+rVV10 gave the saddles' heights over their two ends within 0.008 eV of this program's on average (1.0% of their mean size), and 0.04 eV at worst."], "search": "The learned potential PET-MAD relaxed 64 starts, and then 32 changes to the lowest. Some were set aside, as a spectator rose out of contact with the slab (8 starts). Another learned potential relaxed the lowest again. DFT relaxed 5 of the proposed structures.", "reaction": "0.5 H2(g) → H*", "its_energy_eV": {"covered": {"rev-vdW-DF2": -0.21, "r²SCAN+rVV10": -0.32, "optB88-vdW": -0.12, "RPBE": -0.06, "range": "0.26 eV, 146% of their mean size (0.20 eV without RPBE)", "signs": "agree"}, "clean": {"rev-vdW-DF2": -0.36, "r²SCAN+rVV10": -0.53, "optB88-vdW": -0.29, "RPBE": -0.23}}, "rise_from_the_clean_face_eV": {"rev-vdW-DF2": 0.15, "r²SCAN+rVV10": 0.21, "optB88-vdW": 0.17, "RPBE": 0.17, "range": "0.06 eV, 34% of their mean size (0.06 eV without RPBE)", "signs": "agree"}, "in_rev-vdW-DF2": {"bonded": "H to 1 Ir", "bonded_on_the_clean_face": "H to 1 Ir", "bonds_to_the_slab_Å": {"H1–Ir(s)": [1.61]}, "bader_charge_e": -0.08, "work_function_eV": {"the_layer_alone": 5.08, "with_it": 5.06}, "wavenumbers_cm-1": "528 595 2094", "to_the_nearest_spectators_Å": ["H1–H(l) 2.30", "H1–H(l) 2.44", "H1–H(l) 2.84"], "structure_Å": "H1 0.00 0.00 0.68; Ir(s) -0.30 -0.17 -0.90; H(l) 0.04 2.17 1.45; H(l) 2.25 -0.95 0.55; H(l) -2.70 -0.28 1.50"}, "run_times": ["a search for a fragment's layers with the learned potential PET-MAD (133 atoms): 2,887 s on 16 vCPUs (AMD EPYC).", "anneals by molecular dynamics, and relaxations with a learned potential, and not DFT (112 atoms): 94 s on one shared H100.", "relaxations with a learned potential, and not DFT, 2 runs (112 to 113 atoms): 1 s each on one shared H100.", "rev-vdW-DF2 relaxation of a slab in our DFT code, 9 runs (112 to 113 atoms): 74 to 364 s each on 16 vCPUs (AMD EPYC, Intel Xeon).", "rev-vdW-DF2 single point on a slab in our DFT code, with a search for lower electronic states, 4 runs (112 to 113 atoms): 39 to 333 s each on 16 vCPUs (AMD EPYC, Intel Xeon).", "a search for a fragment's poses with the learned potential PET-MAD (97 atoms): 49 s on 16 vCPUs (AMD EPYC).", "a search for a fragment's poses among spectators with the learned potential PET-MAD (113 atoms): 449 s on 16 vCPUs (Intel Xeon).", "r²SCAN+rVV10 single point on a slab in our DFT code, with a search for lower electronic states, 2 runs (112 to 113 atoms): 133 to 174 s each on 16 vCPUs (AMD EPYC).", "optB88-vdW single point on a slab in our DFT code, with a search for lower electronic states, 2 runs (112 to 113 atoms): 56 to 57 s each on 16 vCPUs (AMD EPYC).", "RPBE single point on a slab in our DFT code, with a search for lower electronic states, 2 runs (112 to 113 atoms): 25 to 36 s each on 16 vCPUs (AMD EPYC).", "rev-vdW-DF2 force constants of an adsorbate by finite differences in our DFT code (113 atoms): 160 s on 16 vCPUs (Intel Xeon)."]}